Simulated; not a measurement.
{"fragment": "SiF", "formula": "SiF", "face": "HfSi(210)", "about": "Part of a network of reactions for the thermal atomic layer deposition of HfSi on itself. The slab was cut from the crystal at rev-vdW-DF2's lattice (a = 6.878, b = 3.778, c = 5.234 Å), and is 6.0 Å thick, with its lowest 42% of atoms held and Si outermost. In rev-vdW-DF2 it had the lowest surface energy of 39 endings of 9 low-index faces that aren't polar, each in its smallest cell, at chemical potentials midway between those of the film's equilibria with its two neighbouring solids. In rev-vdW-DF2's tests of this slab with Cl, CO and an adatom, a finer k-mesh than the energies' moved an energy of adsorption by up to 0.004 eV (0.2%), a wider cell (where the site was the same) by 0.009 eV (0.5%), and more held layers by 0.07 eV (4.1%), where the percentages are of those energies' mean size.", "method": "Plane-wave PAW DFT. rev-vdW-DF2 made the structures and vibrations, from starts that learned potentials proposed, and r²SCAN+rVV10, optB88-vdW and RPBE are single points on those structures. optB88-vdW is close kin to rev-vdW-DF2, so their agreement shows little, and RPBE has no dispersion, so it binds large fragments too weakly. A star marks what is adsorbed. Each fragment is alone in its cell on a clean face, where a film that grows is crowded and rough. Energies are electronic, with no zero-point energy unless they say so. The slab is Hf24Si24, with its lowest 20 atoms held, in a cell of 1.07 nm² by 22.5 Å, with a dipole correction. Its k-mesh is 2×2 shifted for structures and 3×3 for energies, which are extrapolated from a Gaussian smearing of 0.2 eV. Each energy had a search for lower electronic states. rev-vdW-DF2's also tested for a magnet, and the other methods have spin only where it found one. Free molecules and solids were relaxed in rev-vdW-DF2 too, in cells and meshes of their own, and each method has one cutoff for them and the slab. Atoms count as bonded within 1.22 times the sum of their covalent radii plus 0.1 Å, and hollows of different stacking aren't told apart. Wavenumbers are with the slab held still, so by the reduced mass the stretch of a bond to one of its atoms is too low, by up to about half where that atom is much the lighter.", "search": "The learned potential PET-MAD relaxed 40 starts, which were made by docking it at random sites. It then tried 16 changes to the lowest. Another learned potential relaxed 48 more starts. DFT relaxed 5 of the proposed structures.", "known_errors": ["Against 9 binding energies of H, O and small molecules on Ru, Rh and Ir, derived from measurements, the mean absolute error was 0.33 eV (29% of the mean size) in rev-vdW-DF2, 0.49 (43%) in r²SCAN+rVV10, 0.33 (29%) in optB88-vdW and 0.29 (25%) in RPBE. In rev-vdW-DF2, all of them were too strong. RPBE's error is mostly that of NH₃ and two alkanes, which it binds too weakly or not at all. In rev-vdW-DF2, 7 differences between them of over 0.2 eV (0.61 on average) were 25% off, and 100% had the right sign. So rev-vdW-DF2 missed our pass mark (0.2 eV and 25%, with differences under 50% off and 85% right in sign). Trends between faces are barely tested. No measured case had a halogen, a precursor or a large ligand, or was on Mo or a compound.", "A random 75 early fragments were searched again, about three times as hard and from another seed. In rev-vdW-DF2 that found a state over 0.1 eV lower (3% of a mean formation energy) in 6 of them, by at most 0.8 eV. The larger ones among them had had about 50 to 65 starts on PET-MAD, where later ones have 112."], "first_starts_that_became_something_else_on_PET-MAD": {"F* + Si*": 6}, "formation_energy_eV": {"reaction": "HF(g) + SiH4(g) → SiF* + 2.5 H2(g)", "rev-vdW-DF2": -1.25, "r²SCAN+rVV10": -1.12, "optB88-vdW": -1.26, "RPBE": -0.67, "range": "0.59 eV, 55% of their mean size (0.14 eV without RPBE)", "signs": "agree"}, "in_rev-vdW-DF2": {"bonded": "F to 1 Hf; Si to 2 Hf and 1 Si", "bonds_to_the_slab_Å": {"F1–Hf(s)": [2.15], "Si2–Si(s)": [2.41], "Si2–Hf(s)": [2.74, 2.94]}, "own_bonds_Å": {"F1–Si2": 1.85}, "bader_charge_e": -0.52, "bader_charges_e": {"F1": -0.84, "Si2": 0.33}, "work_function_eV": {"clean": 4.4, "with_it": 4.62}, "d_band_centre_of_the_bonded_atoms_when_clean_eV": 1.42, "largest_move_of_a_slab_atom_Å": 0.19, "wavenumbers_cm-1": "127 145 193 256 277 442", "poses_and_their_eV_above_it_on_the_structures_mesh": [["F to 1 Hf; Si to 2 Hf and 1 Si", 0.0], ["F to 1 Hf; Si to 2 Hf and 1 Si", 0.1], ["Si to 3 Hf and 1 Si", 0.16], ["Si to 2 Hf and 1 Si", 0.33]], "structure_Å": "F1 0.00 0.00 1.80; Si2 1.84 -0.12 1.58; Hf(s) -0.40 0.24 -0.30; Hf(s) 2.58 -1.14 -0.85; Si(s) 1.90 1.72 0.04"}, "doubts": ["Some of these results are doubtful; see the notes after them."], "notes_on_the_results": {"doubts": ["In DFT 1 of its 5 starts didn't stay whole, and the lowest of those became F* + Si*, so this minimum may be a high and short-lived one, whose energy is no guide to how strongly the face binds it."]}, "run_times": ["a search for a fragment's poses with the learned potential PET-MAD (50 atoms): 171 s on 16 vCPUs (Intel Xeon).", "relaxations with a learned potential, and not DFT (50 atoms): 7 s on one shared H100.", "rev-vdW-DF2 relaxation of a slab, 6 runs (48 to 50 atoms): 44 to 163 s each on 16 vCPUs (AMD EPYC, Intel Xeon).", "rev-vdW-DF2 single point on a slab, with a search for lower electronic states, 3 runs (48 to 50 atoms): 25 to 712 s each on 16 vCPUs (Intel Xeon).", "r²SCAN+rVV10 single point on a slab, with a search for lower electronic states, 2 runs (48 to 50 atoms): 90 to 109 s each on 16 vCPUs (AMD EPYC).", "optB88-vdW single point on a slab, with a search for lower electronic states, 2 runs (48 to 50 atoms): 32 to 50 s each on 16 vCPUs (AMD EPYC).", "RPBE single point on a slab, with a search for lower electronic states, 2 runs (48 to 50 atoms): 24 to 45 s each on 16 vCPUs (AMD EPYC, Intel Xeon).", "rev-vdW-DF2 force constants of an adsorbate by finite differences in the DFT code (50 atoms): 143 s on 16 vCPUs (AMD EPYC)."]}